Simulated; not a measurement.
{"formula": "CaAl4Si2O10(OH)2", "space_group": "Cc", "property": "refractive index and optical absorption", "method": {"name": "r²SCAN by independent particles, moved to HSE06's gap, without excitons, local fields, phonons or spin–orbit coupling", "program": "dft", "known_error": "In our tests on 54 crystals with direct gaps over 1.2 eV, it missed the refractive index measured below the gap by 3% on average, while Abbe numbers were about a quarter too high, and absorption near the edge was often only half the measured."}, "notes": ["The onsets share the error of HSE06's gap. In our tests on 19 crystals other than halides to which it gave over 6 eV, HSE06 missed the measured gap, mostly an edge of absorption, by 0.65 eV on average, and was usually too narrow.", "The remaining notes are on the crystal's structure and ground state.", "The gap in r²SCAN is typically 20 to 30% too narrow, by our tests."], "values": {"refractive_index_at_long_wavelengths": 1.62, "electronic_permittivity": 2.63, "refractive_index_at_589_nm": 1.63, "birefringence_at_long_wavelengths": 0.009, "birefringence_at_589_nm": 0.009, "abbe_number": 79, "onset_of_direct_absorption_at_1_per_μm_eV": 6.8, "onset_above_band_gap_eV": 0.2, "onset_of_direct_absorption_at_10_per_μm_eV": 8.28, "direct_absorption_at_589_nm_per_μm": 0, "efficiency_of_an_ideal_solar_cell_0.5_μm_thick_by_direct_absorption_percent": 0.0}, "measured": ["Measured: refractive index 1.65 (margarite, at 589 nm, single value).", "Measured: refractive index 1.643 (margarite, at 589 nm, single listed value).", "Measured: size of the birefringence 0.01 (margarite, at 589 nm)."], "structure": {"cell": {"a": 5.101, "b": 8.834, "c": 19.166, "beta": 95.6}, "sites": [["Ca", "4a", -0.0005, 0.0948, 0.0001], ["Al", "4a", 0.0359, 0.429, 0.1081], ["Al", "4a", 0.2504, 0.0828, 0.7502], ["Al", "4a", 0.2488, 0.4157, 0.75], ["Al", "4a", 0.4519, 0.2579, 0.8921], ["H", "4a", 0.1362, 0.1602, 0.1913], ["H", "4a", 0.3612, 0.3422, 0.3091], ["Si", "4a", 0.0452, 0.2415, 0.6049], ["Si", "4a", 0.4641, 0.0725, 0.3953], ["O", "4a", 0.038, 0.4463, 0.1976], ["O", "4a", 0.0453, 0.0668, 0.1982], ["O", "4a", 0.105, 0.245, 0.6897], ["O", "4a", 0.1371, 0.4008, 0.5714], ["O", "4a", 0.2106, 0.107, 0.5704], ["O", "4a", 0.2311, 0.2797, 0.0807], ["O", "4a", 0.2662, 0.3988, 0.9301], ["O", "4a", 0.2883, 0.2144, 0.4195], ["O", "4a", 0.3608, 0.0839, 0.9285], ["O", "4a", 0.3792, 0.2512, 0.8026], ["O", "4a", 0.4518, 0.4356, 0.3021], ["O", "4a", 0.4551, 0.0602, 0.3106]], "relaxed_in": "r²SCAN", "starting_structure": "a calculated one from the Materials Project"}, "ground_state": {"method": "r²SCAN", "program": "dft", "energy_above_hull_meV_per_atom": 0, "magnetic_order": "none"}, "notes_on_the_results": {"notes": ["Every transition is moved up by 1.08 eV, which makes the least direct gap 6.73 eV, as in HSE06. The band gap in HSE06 is 6.60 eV, and without phonons nothing is absorbed between the two.", "The transition across r²SCAN's least direct gap, at Γ, is allowed: its Kane energy 2|p|²/m is 1.12 eV, as a mean over polarisations. That is summed over the 2 transitions within about 0.03 eV of the lowest.", "Some polarisation reaches 1 per μm at 6.77 eV, and at 6.99 eV all of them do, a spread of 0.22 eV. The first polarisation lies at 42° from c and the last along b, 90° apart.", "Up to 14 eV, the mean ε₂, smoothed, has a peak of 3.0 at 12.5 eV."]}, "run_times": {"this_property": ["HSE06 single point with band energies (42 atoms, 15 k-points, bands at 5 k-points): 57 s on 16 vCPUs (AMD EPYC).", "r²SCAN single point with independent-particle optics, 2 runs (42 atoms, 48 k-points): 37 s (1 k-point for the optics, 85 empty bands) and 7.0 min (120 empty bands) on 16 vCPUs (AMD EPYC).", "Together these used 2.3 vCPU-hours."]}}